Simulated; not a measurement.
{"formula": "La2Te5O13", "space_group": "P-1", "property": "refractive index and optical absorption", "method": {"name": "r²SCAN+rVV10 by independent particles, moved to HSE06's gap, without excitons, local fields, phonons or spin–orbit coupling", "program": "dft", "known_error": "In our tests on 54 crystals with direct gaps over 1.2 eV, it missed the refractive index measured below the gap by 3% on average, while Abbe numbers were about a quarter too high, and absorption near the edge was often only half the measured."}, "notes": ["Local fields would lower the index and the absorption most for light polarised perpendicular to its layers. In our tests on four layered semiconductors, that index less the one within the layers was 0.2 to 0.6 too high, so a large birefringence may be half the real one, and a small one many times too small or of the wrong sign. If p, d or f levels of Te form a band edge, spin–orbit coupling mixes them, which can brighten a weak or forbidden transition, though not one that parity forbids, and can shrink the spread between polarisations. r²SCAN+rVV10 misplaces the f levels of La, so the transitions from or to them are unreliable.", "Coordinates of k are in the reciprocal axes of the conventional cell.", "The remaining notes are on the crystal's structure and ground state.", "The gap in r²SCAN+rVV10 is typically 20 to 30% too narrow, by our tests."], "values": {"refractive_index_at_long_wavelengths": 2.04, "electronic_permittivity": 4.17, "refractive_index_at_589_nm": 2.1, "refractive_index_at_589_nm_by_polarisation": {"at 44° from c": 2.06, "at 20° from b": 2.09, "at 37° from a": 2.15}, "birefringence_at_long_wavelengths": 0.075, "birefringence_at_589_nm": 0.087, "abbe_number": 25, "onset_of_direct_absorption_at_1_per_μm_eV": 4.38, "onset_above_band_gap_eV": 0.02, "onset_of_direct_absorption_at_10_per_μm_eV": 4.65, "direct_absorption_at_589_nm_per_μm": 0, "efficiency_of_an_ideal_solar_cell_0.5_μm_thick_by_direct_absorption_percent": 0.0}, "structure": {"cell": {"a": 7.285, "b": 8.778, "c": 10.681, "alpha": 89.38, "beta": 86.69, "gamma": 74.93}, "sites": [["La", "2i", 0.0129, 0.2574, 0.2591], ["La", "2i", 0.4472, 0.4778, 0.3206], ["Te", "2i", 0.1127, 0.3489, 0.6091], ["Te", "2i", 0.1412, 0.7992, 0.1327], ["Te", "2i", 0.2959, 0.3789, 0.9798], ["Te", "2i", 0.2879, 0.8862, 0.474], ["Te", "2i", 0.4179, 0.9056, 0.8054], ["O", "2i", 0.0283, 0.0083, 0.1755], ["O", "2i", 0.0774, 0.3319, 0.0504], ["O", "2i", 0.0572, 0.2808, 0.7794], ["O", "2i", 0.0692, 0.823, 0.527], ["O", "2i", 0.1176, 0.4897, 0.394], ["O", "2i", 0.2316, 0.4895, 0.679], ["O", "2i", 0.3069, 0.7561, 0.264], ["O", "2i", 0.3096, 0.7353, 0.7941], ["O", "2i", 0.3347, 0.5072, 0.1093], ["O", "2i", 0.3305, 0.9814, 0.629], ["O", "2i", 0.35, 0.2072, 0.2719], ["O", "2i", 0.4592, 0.6861, 0.4927], ["O", "2i", 0.4799, 0.1886, 0.017]], "relaxed_in": "r²SCAN+rVV10", "starting_structure": "a guess, made by putting other elements into another crystal's structure, and relaxing or resizing it with learned potentials"}, "ground_state": {"method": "r²SCAN+rVV10", "program": "dft", "energy_above_hull_meV_per_atom": 15, "magnetic_order": "none"}, "notes_on_the_results": {"notes": ["Every transition is moved up by 0.79 eV, which makes the least direct gap 4.38 eV, as in HSE06. The band gap in HSE06 is 4.35 eV, and without phonons nothing is absorbed between the two.", "The transition across r²SCAN+rVV10's least direct gap, at a point near k = (0.47, 0.08, −0.04), is weak: its Kane energy 2|p|²/m is 0.72 eV, as a mean over polarisations. The first transition at that point whose mean Kane energy is 1 eV or more lies 0.59 eV higher.", "Some polarisation reaches 1 per μm at 4.38 eV, and at 4.60 eV all of them do, a spread of 0.22 eV. The first polarisation lies at 43° from a and the last at 45° from b, 84° apart.", "Up to 11 eV, the mean ε₂, smoothed by 0.1 eV, has a peak of 5.1 at 6.5 eV.", "The onsets share the error of HSE06's gap. In our tests on crystals other than halides to which it gave 4 to 6 eV, HSE06 missed 14 measured band gaps by 0.4 eV on average, nearly always too narrow, and 28 edges of absorption by as much, either way."]}, "run_times": {"this_property": ["HSE06 single point with band energies (40 atoms, 12 k-points, bands at 9 k-points): 71 s on 32 vCPUs (Intel Xeon).", "r²SCAN+rVV10 single point with independent-particle optics (40 atoms, 32 k-points, 361 bands, k·p interpolation between the k-points): 88 s on 16 vCPUs (AMD EPYC).", "r²SCAN+rVV10 single point with independent-particle optics (40 atoms, 32 k-points, 1 k-point for the optics, 122 empty bands): 64 s on 16 vCPUs (AMD EPYC).", "Together these used 78 vCPU-minutes."]}}